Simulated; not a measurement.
{"formula": "CaSO4", "space_group": "P6_422", "property": "Seebeck coefficient against doping and temperature", "of": {"carriers": "holes"}, "method": {"name": "Boltzmann equation at a constant relaxation time, on r²SCAN's bands with spin–orbit coupling", "program": "The DFT code and BoltzTraP2 26.3.1", "known_error": "In our only tests with gaps over 1 eV in r²SCAN, on three oxides and TiCoSb, whose gaps reach 2.2 eV, it fell short of all 14 measured coefficients, typically by a third."}, "notes": ["BoltzTraP2 interpolated the bands from 37 k-points that symmetry leaves distinct, and misses further points near the edges by about 2 meV.", "Each mass is that of one parabolic band with as many holes and the same conductivity or Seebeck coefficient.", "The values without an axis are for grains of all orientations side by side.", "While one sign of carrier conducts, the coefficient depends on how the relaxation time changes with energy, and not on its length. The second set of values has scattering in proportion to the density of states, which in doped crystals missed measurements by more, nearly always falling short, and sometimes had the wrong sign.", "Doping only moves the Fermi level in the static crystal's bands, which is crude at 10²¹ per cm³. Phonon drag and polarons are left out, and whether the crystal can be so doped or so heated isn't calculated.", "The remaining notes are on the crystal's structure and ground state.", "A real form can lie above another if it is made at high pressure or temperature. DFT can also misrank two forms, as r²SCAN puts rutile above anatase, and hcp Co above bcc.", "The gap in r²SCAN is typically 20 to 30% too narrow, by our tests."], "caution": "Some of these results are doubtful; see the notes after them.", "structure": {"cell": {"a": 6.987, "c": 6.28}, "sites": [["Ca", "3c", 0.5, 0, 0], ["S", "3d", 0.5, 0, 0.5], ["O", "12k", 0.1363, 0.4472, 0.6917]], "relaxed_in": "r²SCAN", "starting_structure": "a measured one from the Crystallography Open Database"}, "values": {"net_doping_per_cm3": [1e+18, 1e+19, 1e+20, 1e+21], "seebeck_coefficient_microvolt_per_K": {"300 K": [670, 472, 278, 112], "600 K": [759, 561, 364, 173], "900 K": [810, 612, 414, 219]}, "seebeck_coefficient_with_scattering_by_density_of_states_microvolt_per_K": {"300 K": [601, 403, 210, 50], "600 K": [696, 498, 301, 114], "900 K": [752, 554, 356, 163]}, "seebeck_coefficient_by_axis_microvolt_per_K": {"a": {"300 K": [676, 478, 283, 112], "600 K": [757, 559, 361, 169], "900 K": [804, 606, 408, 212]}, "c": {"300 K": [663, 465, 272, 112], "600 K": [762, 564, 367, 180], "900 K": [818, 620, 422, 229]}}, "conductivity_over_relaxation_time_1e18_per_ohm_m_s": {"300 K": [0.006, 0.06, 0.58, 4.7], "600 K": [0.0038, 0.038, 0.37, 3.2], "900 K": [0.0025, 0.025, 0.25, 2.3]}, "conductivity_over_relaxation_time_by_axis_1e18_per_ohm_m_s": {"a": {"300 K": [0.0052, 0.052, 0.51, 4.3], "600 K": [0.0034, 0.034, 0.33, 2.8], "900 K": [0.0022, 0.022, 0.22, 2.0]}, "c": {"300 K": [0.0074, 0.074, 0.72, 5.5], "600 K": [0.0046, 0.046, 0.45, 3.9], "900 K": [0.0032, 0.032, 0.32, 2.9]}}, "fermi_level_below_the_valence_band_top_eV": {"300 K": [-0.14, -0.08, -0.02, 0.07], "600 K": [-0.35, -0.23, -0.11, 0.02], "900 K": [-0.58, -0.4, -0.22, -0.04]}, "conductivity_mass_in_electron_masses": {"300 K": [4.7, 4.7, 4.9, 6.0], "600 K": [7.5, 7.5, 7.6, 8.9], "900 K": [11, 11, 11, 12]}, "seebeck_mass_in_electron_masses": {"300 K": [3.9, 3.9, 4.0, 4.1], "600 K": [3.9, 3.9, 3.9, 3.8], "900 K": [3.9, 3.9, 3.9, 3.8]}, "highest_power_factor_over_relaxation_time_1e10_W_per_m_K2_s": {"300 K": 6.4, "600 K": 9.6, "900 K": 11}, "doping_at_that_power_factor_per_cm3": {"300 K": 5e+20, "600 K": 9e+20, "900 K": 1e+21}, "seebeck_coefficient_at_that_power_factor_microvolt_per_K": {"300 K": 154, "600 K": 185, "900 K": 219}, "gap_of_these_bands_eV": 6.54}, "ground_state": {"method": "r²SCAN", "program": "dft", "energy_above_hull_meV_per_atom": 13, "magnetic_order": "none"}, "notes_on_the_results": {"notes": ["The bands have a gap of 6.54 eV, against a gap of 6.54 eV without spin–orbit coupling.", "Within 0.3 eV of their top, the valence bands have maxima at Γ (one valley), at L (one valley, in one spin–orbit branch, 0.21 eV lower), at L (3 valleys, in one spin–orbit branch, 0.21 eV lower), at a point near k = (0, 0, 0.3) (2 valleys, 0.22 eV lower) and further off at other points. Here k is in the reciprocal axes of the conventional cell. Valleys with a barrier of under 15 meV between them count as one. Where the coupling parts the spins, a valley that is named for a point may lie beside it.", "The highest power factor is sought among the dopings of 10¹⁷ to 10²¹ per cm³ that give the coefficient the carriers' own sign, and leave the Fermi level within 0.5 eV of the gap. At 900 K it is still rising at one of those limits.", "The remaining notes are on the crystal's structure and ground state.", "The crystal's relaxation began in space group C222 with 18 atoms in the primitive cell, and ended within 0.03 Å of the higher symmetry of space group P6_422.", "The crystal lies 13 meV per atom above another structure of this formula, a measured one (COD 9017811) in space group Cmcm."]}, "run_times": {"this_property": ["r²SCAN+SOC single point with band energies, 2 runs (18 atoms, 4×4×4 k-mesh): 19 s (bands at 24 k-points) and 30 s (bands at 37 k-points) on 16 vCPUs (AMD EPYC).", "BoltzTraP2, band interpolation and Boltzmann transport (18 atoms, 24 bands, 37 irreducible k-points): 6 s on 4 vCPUs (AMD EPYC).", "BoltzTraP2, band interpolation and search for valleys (18 atoms, 24 bands, 37 irreducible k-points): 2 s on 4 vCPUs (AMD EPYC).", "Together these used 14 vCPU-minutes."]}}